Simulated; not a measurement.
{"material": "amorphous Ba₀.₆Ga₀.₄O₁.₂ on 4H-SiC", "family": "amorphous insulators on GaN and silicon carbide", "design": {"channel": "4H-SiC", "host": "Ba", "guest": "Ga", "share": 0.4, "nitrogen": 0}, "what": "band alignment of amorphous Ba₀.₆Ga₀.₄O₁.₂ on 4H-SiC(0001)", "method": "The line-up is the mean of 10 stacks in r²SCAN, and the insulator's edges are the median of 6 vibrating cells in dielectric-dependent PBE0. All were quenched with the learned potential PET-MAD. The channel's edges are HSE06's, with spin–orbit coupling. The code is our DFT code, but for the channel's lattice and spin–orbit shift and the permittivity, which are VASP's. The interfaces are abrupt, with no interlayer. A stack has a gap if r²SCAN gives it over 0.3 eV at its one k-point. The others are averaged in, and the barriers are unsound if they are the majority. The optical permittivity is from r²SCAN in VASP.", "check_against_measurements": {"summary": "Barriers for holes were compared with 18 photoemission values from three groups, mostly of simple oxides on GaN. A change of insulator within one group's values was 0.63 eV off, against 1.03 eV for predicting no change, but among the metal oxides alone it was hardly better than predicting no change. Barriers for electrons failed the same check (1.6 eV off, no better than no change), and oxynitrides, the interface's own dipole and the other properties are unchecked.", "properties": {"barrier for holes": {"bar": "missed, with an error in a change of 0.63 eV, where 0.5 was allowed and predicting no change gives 1.03", "least_change_taken_as_resolved": "0.65 eV"}}, "failed": {"barrier for electrons": "an error in a change of 1.63 eV, against a bar of 0.50 and 1.60 for predicting no change"}}, "known_limit": "Against 12 measured cases on GaN and SiC, ten of this method's conduction edges were within about 0.8 eV, as often high as low. MgO's was about 3 eV too low, and that of an oxide of Al and Ti 1.5 eV too high. So a change in the barrier for electrons between insulators was no better than predicting none.", "caveats": ["By our own rule, a cell is partly crystallised if its cations' strongest Bragg peak is over half a perfect crystal's. Glassy ones have 0.15 to 0.4 of it, and some lie between.", "The hybrid's gaps of these glasses can miss those of real films by about 2 eV either way. Silica's is 9.9 eV against a measured 8.9 (Afanas'ev and Stesmans, 2000), and MgO's barriers on GaN are 2.3 eV for holes and 0.1 for electrons, against a measured 1.2 and 2.8 (Supardan and colleagues, 2019)."], "percent_of_stacks_with_a_gap": 100.0, "channel_gap_ev": 3.137, "values": {"electron_barrier_ev": -0.088, "hole_barrier_ev": 1.827, "insulator_gap_ev": 4.876, "density_g_cm3": 5.14, "optical_permittivity": 3.321}, "standard_errors_of_sampling": {"electron_barrier_ev": 0.263, "hole_barrier_ev": 0.269, "insulator_gap_ev": 0.074, "density_g_cm3": 0.039, "optical_permittivity": 0.026}, "partly_crystallised_but_counted_with_the_rest": {"stacks": "0 of 10", "cells_of_the_glass": "0 of 6"}, "definitions": "The barrier for holes is the channel's valence edge less the insulator's, and that for electrons is the insulator's conduction edge less the channel's. By our own rule, the glass's valence edge passes over one filled level for every 20 anions, which in oxides usually puts it 0.2 to 0.7 eV under the highest, and with nitrogen can put it further. Its conduction edge passes over up to as many empty levels that are spread over fewer than ten atoms.", "run_times": ["r²SCAN and HSE06 on the channel's crystal in our DFT code (8 atoms): 8 s on 16 vCPUs (Intel Xeon).", "melt, quench and vibrations of the glass with PET-MAD, 6 runs (99 atoms): 1,330 to 1,946 s each on 4 vCPUs (AMD EPYC).", "r²SCAN relaxation of the glass in our DFT code, 6 runs (99 atoms): 360 to 731 s each on 16 vCPUs (Intel Xeon).", "levels of the glass in our DFT code, once with HSE06 and twice with dielectric-dependent PBE0, 6 runs (99 atoms): 467 to 1,939 s each on 16 vCPUs (Intel Xeon).", "melt and quench of the insulator on the channel with PET-MAD, 10 runs (279 atoms): 958 to 2,612 s each on 16 vCPUs (AMD EPYC).", "r²SCAN relaxation of the stack in our DFT code, 10 runs (375 atoms): 363 to 871 s each on 16 vCPUs (Intel Xeon)."]}